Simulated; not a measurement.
{"formula": "MgF2·2H2O", "space_group": "C2/m", "property": "effective masses", "method": {"name": "r²SCAN+rVV10 without spin–orbit coupling or phonons, as the bare bands' conductivity masses, averaged over each edge's carriers at 300 K", "program": "The DFT code and BoltzTraP2 26.3.1", "known_error": "In our tests against HSE06 with spin–orbit coupling, r²SCAN's mean masses were 8% off for the electrons of 12 semiconductors and 13% off for the holes of nine, which were mostly too light."}, "notes": ["A carrier's mass is the harmonic mean over directions.", "The distance to the next band is the least at one k-point, among the states within 0.1 eV of the edge.", "Values are capped at 50 mₑ. A heavier mass is only rough, and the interpolation's noise can make it far too light.", "The remaining notes are on the crystal's structure and ground state.", "The gap in r²SCAN+rVV10 is typically 20 to 30% too narrow, by our tests."], "structure": {"cell": {"a": 6.287, "b": 7.692, "c": 3.034, "beta": 101.51}, "sites": [["Mg", "2a", 0, 0, 0], ["O", "4g", 0, 0.265, 0], ["H", "8j", 0.1046, 0.3404, 0.1908], ["F", "4i", 0.2129, 0, 0.5782]], "relaxed_in": "r²SCAN+rVV10", "starting_structure": "a calculated one, made by putting other elements into a structure from the Materials Project or the Crystallography Open Database and relaxing it with the learned potential PET-OMat"}, "values": {"electron_mass_mₑ": 0.52, "electron_masses_by_direction_mₑ": {"along b": 0.51, "at 13° from the normal to the bc plane": 0.52, "at 13° from c": 0.53}, "electron_density_of_states_mass_mₑ": 0.52, "effective_density_of_conduction_states_at_300_K_per_cm3": 9.3e+18, "conduction_bottom_at": "Γ", "distance_to_the_next_conduction_band_eV": 4.08, "hole_mass_mₑ": 3.0, "hole_masses_by_direction_mₑ": {"at 16° from c": 1.4, "at 16° from the normal to the bc plane": 3.2, "along b": "over 50"}, "hole_density_of_states_mass_mₑ": 7.3, "effective_density_of_valence_states_at_300_K_per_cm3": 4.9e+20, "valence_top_at": "Γ", "distance_to_the_next_valence_band_eV": 0.24}, "ground_state": {"method": "r²SCAN+rVV10", "program": "dft", "energy_above_hull_meV_per_atom": 13, "magnetic_order": "none"}, "notes_on_the_results": {"notes": ["Holes, whose edge lies at Γ: 1.44 mₑ at 16° from c, 3.23 at 16° from the normal to the bc plane and 240 along b, with a harmonic mean of 2.98. Their density-of-states mass, with all bands and valleys, is 7.28 mₑ. At the edge's own wavevector, the next band lies 0.38 eV lower. Among the states within 0.1 eV of the edge, that vertical distance falls to about 0.24 eV."]}, "run_times": {"this_property": ["r²SCAN+rVV10 single point with band energies, 5 runs (9 atoms, 135 k-points): from 3 s (bands at 256 k-points) to 9 s (bands at 293 k-points) on 16 vCPUs (Intel Xeon), summing to 31 s.", "BoltzTraP2, band interpolation and Boltzmann transport (9 atoms, 3 bands, 750 irreducible k-points): 18 s on 4 vCPUs (AMD EPYC).", "Together these used 9.5 vCPU-minutes."]}}